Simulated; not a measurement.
{"reaction": "SnCl2 + HF → SnFCl + HCl", "what": "Exchange of Cl in tin dichloride with HF, in the gas", "about": "Each species is calculated as one uncharged molecule in vacuum, in its lowest form found, whatever its form in a real solid, liquid or vapour. Molecules are chosen to fill series, and some have never been made.", "series": ["Exchange of X in SnX2 with HF, in the gas", "Exchange of Cl in SnCl2 with a co-reactant, in the gas"], "method": {"program": "The DFT code, in Gaussian basis sets, with all electrons and scalar relativity (X2C).", "structures": "Shapes, conformers and spins were searched with the learned potential OrbMol-v2. The lowest few of each spin were then relaxed in PBE0-D3(BJ), which also gave the harmonic vibrations. That used x2c-TZVPPall on C and H, and the energies' basis on other atoms.", "energies": "Single points on those structures, each with a search for lower electronic states, in x2c-TZVPPall (quadruple zeta from K on) with added diffuse functions, and with no counterpoise correction. Open shells are unrestricted, and so is a singlet where that lowers it. Each species has the spin that is lowest in ωB97M-V, which is the main method. ωB97M(2) is a double hybrid.", "CCSD(T)": "On restricted Hartree–Fock orbitals, in x2c-TZVPPall, plus MP2's change on going to x2c-QZVPPall with added diffuse functions. Hf to Hg instead have cc-pwCVTZ-PP and cc-pwCVQZ-PP, with core potentials. The valence is correlated, with any shells just under it, and the rest is frozen. It isn't extrapolated to a complete basis.", "thermal_terms": "An ideal gas at 1 bar, of rigid rotors with PBE0-D3(BJ)'s unscaled harmonic vibrations. The entropy of modes under about 100 cm⁻¹ is damped by Grimme's formula. Only one conformer counts, so entropies and free energies of floppy molecules are rough. All the methods share these terms, and the spin–orbit shift.", "charges_and_bond_orders": "Intrinsic charges and spin populations come from the DFT code's own form of intrinsic atomic orbitals, and bond orders are Wiberg–Mayer indices in similar orbitals.", "spin_orbit_coupling": "Its shift is that of self-consistent two-component PBE0, in a triple-zeta basis with spin–orbit core potentials on heavy atoms. A light degenerate radical has its first-order lowering instead, and a free F, Cl or Br atom has its hydride's shift plus that lowering (an atom's from the DFT code's built-in PBE atom)."}, "check_against_measurements": "This reaction counts as unchecked, as the check had too few cases like it. On 30 measured exchange enthalpies (nearly all the mean, per ligand, of replacing all of a centre's halides, methyls or hydrides with HF or water), ωB97M-V is off by a mean of 5 kJ/mol (11%), and passes the marks that were set beforehand.", "check_of_the_search": "Of 139 random reactions that were searched again, with 2.5 times the effort and other random starts, 0 of 263 species and 2 of 32 saddles came out over 4 kJ/mol lower. The largest fall in a barrier was 41 kJ/mol (13%). The reaction enthalpies moved by a mean of 0.1 kJ/mol (0.04%). That leaves out 1 whose repeat hadn't ended.", "products_less_reactants": {"enthalpy_at_298_K_kJ_per_mol": {"ωB97M-V": 18.4, "PBE0-D3(BJ)": 26.8, "r²SCAN-D4": 17.6, "ωB97M(2)": 17.1, "CCSD(T)": 23.2}, "agreement": "The 5 values agree on its sign. They span 10 kJ/mol, or 53% of ωB97M-V's.", "its_parts_kJ_per_mol": {"ωB97M-V electronic energy": 24.0, "spin–orbit shift": 0.3, "PBE0-D3(BJ) zero-point energy": -5.2, "heating to 298 K": -0.7}, "PBE0-D3(BJ)_entropy_at_298_K_J_per_mol_K": 8, "ωB97M-V_Gibbs_energy_at_1_bar_kJ_per_mol": {"298 K": 16, "500 K": 14, "700 K": 13}, "D3(BJ)_dispersion's_part_of_PBE0's_value_kJ_per_mol": 2.8}, "barrier": {"path": "One step, in the reactant's spin, in which one molecule of the co-reactant binds to the centre, and passes a hydrogen to the leaving ligand's donor atom. No other mechanism was searched, and one may be faster. Any complex of the two reactants isn't calculated here. Where a Lewis acid meets a base such as NH3 or H2O, the barrier from their complex can be higher by 100 kJ/mol or more.", "search": "It's the lowest found in 16 tries with the learned potential OrbMol-v2, refined in PBE0-D3(BJ). It was followed downhill to both sides in PBE0-D3(BJ) too.", "check_against_measurements": "This kind of step is unchecked, as the check had no such case. A check on 9 measured activation energies (of β-hydride elimination from alkyls of B, Al and Ga, and of the decay of SiH4, Si2H6 and GeH4) missed its marks, as only 5 gave a saddle in PBE0. With ωB97M-V added for such saddles, 9 of the same cases give one, and ωB97M-V is off by a mean of 10 kJ/mol (6.3%), and most on Si2H6, whose saddle lies under its products. Its changes between like molecules are 83% off, and too few are clear for a verdict.", "notes": ["The saddle lies below the separate reactants, which first bind to each other.", "In enthalpy the saddle lies below the separate products, so parting those takes more than this barrier."], "from_the_separate_reactants_to_the_saddle_without_tunnelling": {"enthalpy_at_298_K_kJ_per_mol": {"ωB97M-V": -7.5, "PBE0-D3(BJ)": -6.6, "r²SCAN-D4": -20.1, "ωB97M(2)": -5.3, "CCSD(T)": 1.0}, "agreement": "The 5 values leave its sign open, as at least one is within 4 kJ/mol of zero. They span 21 kJ/mol, or 283% of ωB97M-V's.", "its_parts_kJ_per_mol": {"ωB97M-V electronic energy": -0.5, "spin–orbit shift": 0.4, "PBE0-D3(BJ) zero-point energy": -2.4, "heating to 298 K": -5.0}, "PBE0-D3(BJ)_entropy_at_298_K_J_per_mol_K": -133, "ωB97M-V_Gibbs_energy_at_1_bar_kJ_per_mol": {"298 K": 32, "500 K": 60, "700 K": 88}, "D3(BJ)_dispersion's_part_of_PBE0's_value_kJ_per_mol": -3.6}, "saddle_in_PBE0-D3(BJ)": {"imaginary_wavenumber_cm⁻¹": 193, "breaking": [{"bond": "F–H", "length_Å": 1.426, "order": 0.19}, {"bond": "Sn–Cl", "length_Å": 2.814, "order": 0.33}], "forming": [{"bond": "Cl–H", "length_Å": 1.382, "order": 0.7}, {"bond": "Sn–F", "length_Å": 2.059, "order": 0.45}], "moving_hydrogen's_intrinsic_charge_e": 0.3, "centre's_intrinsic_charge_e": 0.93, "atoms_Å": "Sn 0.000 0.000 0.000; Cl -1.837 -1.285 0.737; Cl 1.264 -2.144 -1.313; F 1.379 -1.021 1.138; H 1.576 -1.863 0.004"}}, "rates": {"method": "Transition-state theory for this one path, with no tunnelling or recrossing, for a free precursor molecule in 100 Pa of the co-reactant. It's capped where the step or its reverse would outrun the collisions of hard spheres 5 Å across. Where the two bind by over about 90 kJ/mol, most of the precursor can be held as their complex, and reacts more slowly than this. It's the forward rate alone, in the high-pressure limit, so a small molecule at a reactor's pressure can be far slower, and a surface far faster. The rates aren't checked against measurements, and an error of 10 kJ/mol changes one 8-fold at 300 °C. The methods share their entropies, whose error can be tenfold too, and isn't in the spread.", "200 °C": {"log10_of_the_rate_per_s": {"ωB97M-V": 3.8, "PBE0-D3(BJ)": 3.7, "r²SCAN-D4": 5.2, "ωB97M(2)": 3.5, "CCSD(T)": 2.8}, "spread_across_methods_in_powers_of_ten": 2.3, "in_ωB97M-V": {"set_by": "the saddle", "ΔH_kJ_per_mol": -8, "log10_of_the_prefactor_of_exp(−ΔH/RT)_per_s": 2.9}}, "300 °C": {"log10_of_the_rate_per_s": {"ωB97M-V": 3.7, "PBE0-D3(BJ)": 3.6, "r²SCAN-D4": 4.8, "ωB97M(2)": 3.5, "CCSD(T)": 2.9}, "spread_across_methods_in_powers_of_ten": 1.9, "in_ωB97M-V": {"set_by": "the saddle", "ΔH_kJ_per_mol": -8, "log10_of_the_prefactor_of_exp(−ΔH/RT)_per_s": 2.9}}, "400 °C": {"log10_of_the_rate_per_s": {"ωB97M-V": 3.6, "PBE0-D3(BJ)": 3.5, "r²SCAN-D4": 4.6, "ωB97M(2)": 3.4, "CCSD(T)": 2.9}, "spread_across_methods_in_powers_of_ten": 1.6, "in_ωB97M-V": {"set_by": "the saddle", "ΔH_kJ_per_mol": -8, "log10_of_the_prefactor_of_exp(−ΔH/RT)_per_s": 3.0}}}, "species": [{"species": "SnCl2", "name": "tin dichloride", "formula": "Cl2Sn", "spin": "singlet", "spins_tried": ["singlet", "triplet"], "starts_relaxed": {"by the learned potential": 14, "by DFT, until clearly higher": 6}, "in_PBE0-D3(BJ)": {"bonds_to_the_centre": [{"ligand": "Cl", "count": 2, "distances_Å": {"Sn–Cl": 2.364}, "bond_order": 0.95, "relaxed_force_constant_N_per_m": 193, "ligand's_intrinsic_charge_e": -0.39}], "angles_degrees": {"Cl–Sn–Cl": [98]}, "centre's_charge_e": {"intrinsic": 0.79, "Bader": 1.21}, "dipole_moment_D": 3.18, "highest_filled_level_eV": -8.05, "orbital_gap_eV": 4.89, "zero_point_energy_kJ_per_mol": 4.9, "entropy_at_298_K_J_per_mol_K": 305, "strongest_harmonic_infrared_bands_[cm⁻¹,km/mol]": [[120, 3], [339, 99], [357, 48]], "atoms_Å": "Sn 0.000 0.000 0.000; Cl -2.146 -0.925 0.359; Cl 0.854 -1.678 -1.430"}}, {"species": "HF", "name": "hydrogen fluoride", "formula": "HF", "smiles": "F", "spin": "singlet"}, {"species": "SnFCl", "name": "chlorofluorotin", "formula": "ClFSn", "spin": "singlet", "spins_tried": ["singlet", "triplet"], "starts_relaxed": {"by the learned potential": 14, "by DFT, until clearly higher": 6}, "in_PBE0-D3(BJ)": {"bonds_to_the_centre": [{"ligand": "F", "count": 1, "distances_Å": {"Sn–F": 1.937}, "bond_order": 0.66, "relaxed_force_constant_N_per_m": 335, "ligand's_intrinsic_charge_e": -0.61}, {"ligand": "Cl", "count": 1, "distances_Å": {"Sn–Cl": 2.361}, "bond_order": 0.96, "relaxed_force_constant_N_per_m": 196, "ligand's_intrinsic_charge_e": -0.4}], "angles_degrees": {"Cl–Sn–F": [97]}, "centre's_charge_e": {"intrinsic": 1.01, "Bader": 1.35}, "dipole_moment_D": 3.44, "highest_filled_level_eV": -8.33, "orbital_gap_eV": 5.33, "zero_point_energy_kJ_per_mol": 6.6, "entropy_at_298_K_J_per_mol_K": 300, "strongest_harmonic_infrared_bands_[cm⁻¹,km/mol]": [[156, 6], [351, 80], [590, 104]], "atoms_Å": "Sn 0.000 0.000 0.000; F 1.243 0.130 -1.480; Cl 1.184 -1.644 1.211"}}, {"species": "HCl", "name": "hydrogen chloride", "formula": "HCl", "smiles": "Cl", "spin": "singlet"}], "run_times": ["search over shapes, conformers and spins, with the learned potential OrbMol-v2, 4 runs (2 to 3 atoms): 9 to 12 s each on 4 vCPUs (AMD EPYC, Intel Xeon).", "PBE0-D3(BJ) relaxations and vibrations, in the DFT code, 4 runs (2 to 3 atoms): 4 to 173 s each on 4 vCPUs (AMD EPYC).", "single points in four functionals, with PBE0's charges and bond orders, in the DFT code, 5 runs (2 to 5 atoms): 8 to 52 s each on 4 vCPUs (AMD EPYC).", "PBE0 single points without and with spin–orbit coupling, in the DFT code, 5 runs (2 to 5 atoms): 3 to 7 s each on 4 vCPUs (AMD EPYC).", "CCSD(T) in a triple-zeta basis, and MP2 in a quadruple-zeta one, in the DFT code, 3 runs (3 to 5 atoms): 8 to 21 s each on 8 vCPUs (AMD EPYC).", "CCSD(T) in a triple-zeta basis, and MP2 in a quadruple-zeta one, in the DFT code, 2 runs (2 atoms): 3 s each on 4 vCPUs (AMD EPYC).", "search for the saddle point, with the learned potential OrbMol-v2 (5 atoms): 38 s on 4 vCPUs (AMD EPYC).", "PBE0-D3(BJ) saddle search and vibrations, in the DFT code (5 atoms): 199 s on 4 vCPUs (AMD EPYC)."]}